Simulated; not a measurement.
{"formula": "K2Be2Si6O15", "space_group": "Cmc2_1", "property": "Bader charges", "method": {"name": "r²SCAN, with Bader's analysis of the density", "program": "our DFT code", "known_error": "In our tests on over 100 crystals, our DFT code's and VASP's mean charges of an element differed by 0.01 e in the median, and by about 0.3 e at most, in perchlorates, where our DFT code's match a calculation with all the electrons."}, "notes": ["A Bader charge is not an oxidation state: in a salt it's usually smaller, and in an alloy it also counts how the atoms share the space.", "Our own script averages the atoms' charges, and gives any maximum of the density on a bond between two like atoms of a non-metal or metalloid to those atoms.", "The remaining notes are on the crystal's structure and ground state.", "The gap in r²SCAN is typically 20 to 30% too narrow, by our tests."], "structure": {"cell": {"a": 7.474, "b": 15.52, "c": 11.454}, "sites": [["K", "4a", 0, 0.0966, 0], ["K", "4a", 0, 0.2423, 0.2774], ["Be", "8b", 0.1532, 0.382, 0.6431], ["Si", "4a", 0, 0.3511, 0.8813], ["Si", "4a", 0, 0.4526, 0.419], ["Si", "8b", 0.2065, 0.0558, 0.7256], ["Si", "8b", 0.2112, 0.2111, 0.5495], ["O", "4a", 0, 0.0746, 0.7657], ["O", "4a", 0, 0.2037, 0.5131], ["O", "4a", 0, 0.3567, 0.7421], ["O", "4a", 0, 0.4025, 0.5406], ["O", "4a", 0, 0.4452, 0.9406], ["O", "8b", 0.1777, 0.425, 0.3449], ["O", "8b", 0.18, 0.3012, 0.9259], ["O", "8b", 0.2276, 0.0378, 0.174], ["O", "8b", 0.2325, 0.2001, 0.1073], ["O", "8b", 0.2359, 0.3681, 0.1353]], "relaxed_in": "r²SCAN", "starting_structure": "a measured one from the Crystallography Open Database"}, "values": {"mean_charges_e": {"K": 0.89, "Be": 1.77, "Si": 3.35, "O": -1.69}, "mean_basin_volumes_Å3": {"K": 19.9, "Be": 1.3, "Si": 2.8, "O": 17.5}}, "ground_state": {"method": "r²SCAN", "program": "our DFT code", "energy_above_hull_meV_per_atom": 0, "magnetic_order": "none"}, "notes_on_the_results": {"notes": ["The basins leave out 3% of the cell, where the density is under 0.001 electrons per bohr³."]}, "run_times": {"this_property": ["Our DFT code, r²SCAN single point with Bader charges (50 atoms, 72 k-points): 43 s on 16 vCPUs (AMD EPYC)."]}}